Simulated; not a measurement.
{"formula": "SrCa3Ru2O8", "space_group": "Iba2", "property": "magnetic ground state among collinear orders", "method": {"name": "r²SCAN", "program": "dft", "known_error": "On oxides and halides that come out as metals without a U in our tests, it told rightly whether a magnet has a net moment or is an antiferromagnet in 25 of 44, and gave moments to 32 of 38 that have no magnetic order. Its competing phases and elements may have used one too. Put on one zero, their energies agreed within 0.13 meV per atom in nine of ten, but about one magnetic run in fifty ended in another state."}, "notes": ["The moments are spins alone, and a site's is that within a sphere whose radius is about 0.4 of its atom's shortest bond. That holds only a third to three quarters of a 4d or 5d ion's spin.", "A label such as Ru1 counts that element's sites, in the structure's order.", "Without a U, r²SCAN can turn an insulating oxide or halide with moments into a metal.", "r²SCAN can give a metal moments that are too large, or that the real one lacks, and can choose the wrong order."], "caution": "Some of these results are doubtful; see the notes after them.", "values": {"magnetic_order": "ferromagnetic", "kind_of_order_is_decided_in_this_method": false, "net_moment_μB_per_formula_unit": 4.0, "magnetisation_T": 0.26, "site_moments_μB": {"Ru1": 1.13, "Ru2": 1.08, "O1": 0.04, "O2": 0.03, "O5": 0.2, "O6": 0.21}, "spin_polarisation_at_fermi_level_percent": -100, "whole_band_gap_of_the_insulating_spin_eV": 1.64, "list_of_orders": [{"order": "parallel spins", "energy_meV_per_magnetic_atom": 0}, {"order": "spins opposed in none of the Ru1–Ru1 pairs at 3.77 Å, none of the Ru2–Ru2 pairs at 3.77 Å, none of the Ru1–Ru2 pairs at 6.74 Å and all at 6.94 Å", "energy_meV_per_magnetic_atom": 0.8}, {"order": "spins opposed in none of the Ru1–Ru1 pairs at 3.77 Å, none of the Ru2–Ru2 pairs at 3.77 Å, all of the Ru1–Ru2 pairs at 6.74 Å and none at 6.94 Å", "energy_meV_per_magnetic_atom": 1.5}, {"order": "spins opposed in all of the Ru1–Ru1 pairs at 3.77 Å, all of the Ru2–Ru2 pairs at 3.77 Å, half of the Ru1–Ru2 pairs at 6.74 Å and half at 6.94 Å (0.8 μB on Ru)", "energy_meV_per_magnetic_atom": 166}]}, "structure": {"cell": {"a": 5.328, "b": 5.328, "c": 25.18}, "sites": [["Sr", "4a", 0, 0, 0], ["Ca", "4a", 0, 0, 0.1526], ["Ca", "4b", 0, 0.5, 0.2487], ["Ca", "4b", 0, 0.5, 0.3999], ["Ru", "4a", 0, 0, 0.3238], ["Ru", "4b", 0, 0.5, 0.0781], ["O", "4a", 0, 0, 0.2423], ["O", "4a", 0, 0, 0.4047], ["O", "4b", 0, 0.5, 0.1594], ["O", "4b", 0, 0.5, 0.4936], ["O", "8c", 0.1852, 0.3148, 0.3242], ["O", "8c", 0.1937, 0.1937, 0.5795]], "relaxed_in": "r²SCAN", "starting_structure": "a calculated one from the Materials Project"}, "ground_state": {"method": "r²SCAN", "program": "dft", "energy_above_hull_meV_per_atom": 37}, "notes_on_the_results": {"notes": ["By their coarse meshes of k-points, the list's energies can be several meV off.", "The polarisation is averaged over about 0.1 eV, and is negative since it favours the minority spin.", "The magnetic order is undecided, since the lowest states are too close to rank with confidence. One of them has opposed spins and no net moment, and the values are for another. The pairs that O bridges at over 140° are Ru–O–Ru at 3.77 Å (151 to 155°).", "This is the lowest state found from 13 collinear starts. The list's distances and energies, per Ru, are from rougher runs with fewer k-points, on the structure relaxed from parallel spins. With the two compared states relaxed and with the full k-points, the best other state of short period (spins opposed in none of the Ru1–Ru1 pairs at 3.77 Å, none of Ru2–Ru2 at 3.77 Å, all of Ru1–Ru2 at 6.74 Å and all at 6.94 Å) lies 1.3 meV per Ru higher. An order that turns over less often, as with two layers up and two down, or unevenly, as with one spin in four, lies closer to parallel spins, at +0.6 meV per Ru with the full k-points, but isn't counted as the best other state. The list leaves out further states, from +2.7 up.", "It is a half-metal, with its gap in the majority spin.", "The ground state leaves out spin–orbit coupling, which is strong on Ru, and can change or remove the moments, and with them the order and any gap."]}}